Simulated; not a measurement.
{"formula": "GeSb4Te4", "space_group": "P-3m1", "property": "phonon-limited electrical resistivity", "method": {"name": "An attempt at harmonic phonons and their coupling to the electrons by linear response in PBEsol, with spin–orbit coupling, and then at the Boltzmann equation, whose result our own script scales to the converged plasma energy", "program": "dft"}, "notes": ["The second relaxation and the linear response have no dispersion forces.", "The second relaxation has no spin–orbit coupling.", "It's in PBEsol since we don't run r²SCAN's linear response with spin–orbit coupling."], "caution": "Some of these results are doubtful; see the notes after them.", "structure": {"cell": {"a": 4.278, "c": 17.508}, "sites": [["Ge", "1a", 0, 0, 0], ["Sb", "2d", "1/3", "2/3", 0.2088], ["Sb", "2d", "1/3", "2/3", 0.5439], ["Te", "2c", 0, 0, 0.306], ["Te", "2d", "1/3", "2/3", 0.9049]], "relaxed_in": "r²SCAN+rVV10", "starting_structure": "a calculated one from the Materials Project"}, "values": {"resistivity_300K_microohm_cm": null}, "ground_state": {"method": "r²SCAN+rVV10", "program": "dft", "energy_above_hull_meV_per_atom": 23, "magnetic_order": "none"}, "notes_on_the_results": {"notes": ["No value is given. It is a semimetal or a poor metal, with a plasma energy of 0.6 eV in PBEsol, whose few carriers depend too much on the functional and the mesh. There were 2 runs, in which the phonons' mesh, the k-points and the Fermi surface's mesh stood for supercells of the following widths. At 13, 38 and 102 Å, some phonons came out imaginary between the calculated wavevectors. At 17, 34 and 102 Å, the plasma energy was too low, and λ was 0.034.", "The run's numbers follow all the same. They may be far off.", "The DFT code relaxed the crystal again in PBEsol, where its volume is 3.3% smaller, its cell's proportions change by 3% and its atoms move by up to 0.12 Å. Linear response gave its harmonic phonons and their coupling to the electrons, with spin–orbit coupling, on a mesh that stands for a supercell 17 Å wide. The electrons' smearing of 0.4 eV, with which the phonons were calculated, can hide a weak charge-density wave. For the sums over the Fermi surface, the phonons and their coupling were interpolated onto a much denser mesh.", "By the Boltzmann equation, phonons give a perfect crystal 32.6 μΩ cm at 300 K, as the inverse of its mean conductivity. It is 25.7 in the plane of a and b, and 71.1 along c.", "Carriers, in PBEsol: a plasma energy of 0.56 eV, 0.02 states per eV per atom at the Fermi level, and a root mean square speed of 0.40 × 10⁶ m/s. The plasma energy is a root mean square over directions. It is 0.642 in the plane of a and b, and 0.335 along c. The density of states is averaged over much less than 0.1 eV, and a mean over that range differs from it.", "Scattering: λ = 0.03, and λ_tr = 0.03 with each collision counted by how much it turns the current. Half of λ_tr comes from phonons under 10.6 meV. The lifetime, by Drude's formula, is 480 fs.", "In μΩ cm, the resistivity is 1207 λ_tr over the square of the plasma energy in eV, times 0.98 for how fully 300 K excites the phonons, and times 0.29 for the rest: the current favours the states that scatter least, and the bands change within kT of the Fermi level. With only the temperature and the phonons' excitation changed, as in Ziman's formula, it rises by 0.343% per K at 300 K, and falls to 6.91 μΩ cm at 77 K, where that formula errs high. Half of the resistivity at 77 K comes from phonons under 9.6 meV.", "The mean free path, weighted by the current, is 205 nm. A square wire 8 nm wide along a, the best of three directions at right angles, would have 303 μΩ cm, if its walls scatter every electron diffusely. Wires in other directions may differ: in our two tests on cubic metals, they gave up to 7% more in NiAl, and about twice as much in ReO₃.", "By Drude's formula, the resistivity is scaled from the plasma energy on the Fermi surface's mesh to the converged one. The mean free path isn't scaled, and its change with the mesh isn't given. With an eighth of the points on the mesh for the Fermi surface, the resistivity comes out 12% lower, and changes by up to 14% along single directions, and the wire's differs by 3%. The density of states on the mesh for the Fermi surface is 11% above the converged one, so λ is probably about as much too high. The figure that is given for the states at the Fermi level is the converged one, and not the mesh's. These numbers are from the run at 17, 34 and 102 Å. At q = (0, 0, 0.5) and q = (0.5, 0, 0.5) in the reciprocal axes of the cell that is given, where a distortion would double the primitive cell, the phonons are merely interpolated, so an instability there could be missed.", "The remaining notes are on the crystal's structure and ground state.", "The ground state's bands, in r²SCAN+rVV10, touch or overlap only slightly, and that functional can close a real gap."], "on_the_method": {"known_error": "In our tests on 16 heavy metals it gave 0.6 to 1.3 times the measured resistivities, and typically 0.85 times. Those runs had passed the checks that this one failed."}}, "run_times": {"this_property": ["PBEsol single point (9 atoms, 36 k-points): 6 s on 4 vCPUs (Intel Xeon).", "PBEsol relaxation, 2 runs (9 atoms): 17 s (98 k-points, 8 steps) and 24 s (225 k-points, 7 steps) on 4 vCPUs (Intel Xeon).", "PBEsol relaxation (9 atoms, 441 k-points, 5 steps): 11 s on 16 vCPUs (AMD EPYC).", "PBEsol+SOC DFPT electron–phonon coupling with its ground state, Boltzmann resistivity and Eliashberg equations, stopped early after an imaginary phonon (9 atoms, 243 k-points, 9-point q-mesh): 3.1 h on 60 vCPUs (Intel Xeon).", "PBEsol+SOC DFPT electron–phonon coupling with its ground state, Boltzmann resistivity and Eliashberg equations (9 atoms, 128 k-points, 16-point q-mesh, 3,456-point fine k- and q-mesh): 99 min on 60 vCPUs (Intel Xeon).", "Together these used 285 vCPU-hours."]}}